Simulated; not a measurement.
{"formula": "Zr6FeCo", "space_group": "Amm2", "property": "orbital make-up of the electronic states", "method": {"name": "r²SCAN, with Löwdin's projections of the states", "program": "our DFT code", "known_error": "In our tests on 61 crystals, our DFT code and VASP agreed within 0.05 eV on a centre and 1 point on a share nine times in ten, but another choice of orbitals often changes a share by 10 to 60% of itself, and typically moves a centre by 0.1 eV, or by 0.3 for an early metal's d and 0.7 for a metal's p."}, "notes": ["Our DFT code projects the states on free atoms' orbitals, made orthogonal by Löwdin's method, and our own script averages over energy, so counts and shares are approximate.", "A shell's centre is the mean energy of the middle 80% of its filled states, over all its element's atoms, and its marks are the means around their 10% and 90% points. Its count includes its share of the bonds, so a formally empty shell has one too.", "Energies are from the Fermi level, and states are counted down to −12 eV, or −17 for Zr 4d. A shell may have gaps between its marks, so its centre is a mean and needn't be a level. Weight in a distant band can pull a mark far out, and the centre too.", "Densities of states are of both spins, and are converged to about 5%, except beside narrow peaks and in dips. Those at the Fermi level are averaged over about 0.1 eV, so beside a steep edge they take in its tail.", "The rest of the states lies in shells that aren't named, such as most elements' outer s, or in no orbital, as between the atoms. Most metals' empty p shells aren't projected on, so their neighbours' counts and shares take in part of that weight.", "The remaining notes are on the crystal's structure and ground state.", "r²SCAN puts the magnetic metals Cr, Fe and Co too low in energy beside many of their compounds, so one that has been made can seem unstable, most of all where that element is among its competing phases.", "r²SCAN can give a metal moments that are too large, or that the real one lacks, and can choose the wrong order."], "structure": {"cell": {"a": 9.039, "b": 3.253, "c": 10.896}, "sites": [["Zr", "2a", 0, 0, 0], ["Zr", "2b", 0.5, 0, 0.156], ["Zr", "4c", 0.1939, 0, 0.7118], ["Zr", "4c", 0.3065, 0, 0.4412], ["Fe", "2a", 0, 0, 0.3081], ["Co", "2b", 0.5, 0, 0.8473]], "relaxed_in": "r²SCAN", "starting_structure": "a calculated one from the Open Quantum Materials Database"}, "values": {"filled_shells": {"Zr 4d": {"electrons_per_atom": 3.1, "centre_eV": -1.6, "lower_mark_eV": -3.2, "upper_mark_eV": -0.3}, "Fe 3d": {"electrons_per_atom": 6.9, "centre_eV": -1.96, "lower_mark_eV": -3.1, "upper_mark_eV": -0.6}, "Co 3d": {"electrons_per_atom": 7.9, "centre_eV": -2.16, "lower_mark_eV": -3.1, "upper_mark_eV": -1.0}}, "states_at_the_fermi_level_per_eV_per_atom": 0.84, "mean_states_per_eV_per_atom_in_ranges_from_the_fermi_level": {"−1.5 to 0 eV": 1.22, "−0.3 to 0 eV": 0.89, "0 to 0.3 eV": 1.12, "0 to 1.5 eV": 1.02}, "shares_at_the_fermi_level_percent": {"Zr 4d": 69, "Co 3d": 8, "Fe 3d": 7, "the rest": 16}, "states_at_the_fermi_level_per_eV_per_atom_of_its_element": {"Zr 4d": 0.77, "Fe 3d": 0.5, "Co 3d": 0.5}}, "ground_state": {"method": "r²SCAN", "program": "our DFT code", "energy_above_hull_meV_per_atom": 52, "magnetic_order": "antiferromagnetic"}, "notes_on_the_results": {"notes": ["Within 1.5 eV of the Fermi level the density of states, per eV and atom and averaged over about 0.1 eV, is highest (1.69) at −0.75 eV. Within 1.5 eV of the Fermi level it is lowest (0.77) at +0.95 eV."]}, "run_times": {"this_property": ["Our DFT code, r²SCAN single point with density of states (16 atoms, 176 k-points, 960-point k-mesh for the density of states, spin-polarised): 3.2 min on 16 vCPUs (AMD EPYC)."]}}